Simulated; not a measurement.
{"formula": "Ba2BiUSe6", "space_group": "P2_1/c", "property": "orbital make-up of the electronic states", "method": {"name": "r²SCAN+rVV10, with Löwdin's projections of the states", "program": "our DFT code", "known_error": "In our tests on 61 crystals, our DFT code and VASP agreed within 0.05 eV on a centre and 1 point on a share nine times in ten, but another choice of orbitals often changes a share by 10 to 60% of itself, and typically moves a centre by 0.1 eV, or by 0.3 for an early metal's d and 0.7 for a metal's p."}, "notes": ["Our DFT code projects the states on free atoms' orbitals, made orthogonal by Löwdin's method, and our own script averages over energy, so counts and shares are approximate.", "A shell's centre is the mean energy of the middle 80% of its filled states, over all its element's atoms, and its marks are the means around their 10% and 90% points. Its count includes its share of the bonds, so a formally empty shell has one too.", "Energies are from the valence-band top, and states are counted down to −12 eV, or −17 for Ba 5p, Bi 6s, Bi 6p, U 6d and Se 4p. A shell may have gaps between its marks, so its centre is a mean and needn't be a level. Weight in a distant band can pull a mark far out, and the centre too.", "In reality the 5f states of U are much changed by spin–orbit coupling and by correlation, which are left out, so their figures are only a rough guide.", "The shares of the highest filled and the lowest empty state are means over any states that are degenerate with them. Those within 0.3 eV can differ, since a flatter band nearby can outweigh that state.", "The rest of the states lies in shells that aren't named, such as most elements' outer s, or in no orbital, as between the atoms. Most metals' empty p shells aren't projected on, so their neighbours' counts and shares take in part of that weight.", "The empty d shell of Ba is projected on for the shares, and not for the counts.", "The d shells of Ba and U are wide enough to take in part of the neighbours' states, so their weight in the filled states can be too high.", "These states are calculated without spin–orbit coupling, which would split Ba 5p, Bi 6p and Se 4p.", "The remaining notes are on the crystal's structure and ground state.", "A partly filled 5f shell has several states in r²SCAN, and a calculation can end in one that is up to 0.1 eV per atom above the lowest, with another gap and another ranking of the magnetic orders.", "The ground state's moments on uranium are the spins alone, without the orbital moments that spin–orbit coupling brings. The real moments on uranium, and their order, may be quite different, or they may vanish.", "r²SCAN puts the filled 5f levels of uranium too high and the empty ones too low, so the real gap may be much wider than r²SCAN's.", "With spin–orbit coupling a gap in r²SCAN+rVV10 is usually too narrow, so it needn't be nearer the real one than the gap without.", "r²SCAN+rVV10 can choose the wrong magnetic order, or give one to a crystal that really has none."], "caution": "The crystal's structure or ground state is in some doubt; see the notes after the results.", "structure": {"cell": {"a": 7.348, "b": 7.891, "c": 12.972, "beta": 124.03}, "sites": [["Ba", "4e", 0.2202, 0.0844, 0.7492], ["Bi", "2a", 0, 0, 0], ["U", "2d", 0.5, 0, 0.5], ["Se", "4e", 0.1454, 0.185, 0.4521], ["Se", "4e", 0.2713, 0.7006, 0.4489], ["Se", "4e", 0.3581, 0.0198, 0.2567]], "relaxed_in": "r²SCAN+rVV10", "starting_structure": "a calculated one from the Alexandria database"}, "values": {"filled_shells": {"Ba 5p": {"electrons_per_atom": 6.0, "centre_eV": -12.46, "lower_mark_eV": -13.0, "upper_mark_eV": -11.5}, "Bi 6s": {"electrons_per_atom": 1.9, "centre_eV": -10.36, "lower_mark_eV": -13.4, "upper_mark_eV": -3.8}, "Bi 6p": {"electrons_per_atom": 2.3, "centre_eV": null, "lower_mark_eV": null, "upper_mark_eV": -2.4}, "U 6d": {"electrons_per_atom": 2.7, "centre_eV": null, "lower_mark_eV": null, "upper_mark_eV": -1.6}, "U 5f": {"electrons_per_atom": 2.9, "centre_eV": -0.83, "lower_mark_eV": -1.9, "upper_mark_eV": -0.3}, "Se 4p": {"electrons_per_atom": 4.7, "centre_eV": -1.75, "lower_mark_eV": -3.5, "upper_mark_eV": -0.7}}, "shares_within_0.3_eV_of_the_valence_band_top_percent": {"U 5f": 63, "Se 4p": 32, "Bi 6s": 2, "Ba 5d": 1, "the rest": 1}, "shares_within_0.3_eV_of_the_conduction_band_bottom_percent": {"U 5f": 68, "Se 4p": 17, "Bi 6p": 7, "Ba 5d": 2, "U 6d": 1, "the rest": 4}, "shares_of_the_highest_filled_state_percent": {"Se 4p": 88, "Bi 6s": 6, "Ba 5d": 1, "the rest": 5}, "shares_of_the_lowest_empty_state_percent": {"U 5f": 70, "Se 4p": 11, "Bi 6p": 9, "U 6d": 3, "Ba 5d": 2, "the rest": 5}}, "ground_state": {"method": "r²SCAN+rVV10", "program": "our DFT code", "energy_above_hull_meV_per_atom": 6, "magnetic_order": "antiferromagnetic"}, "notes_on_the_results": {"notes": ["Part of Bi 6p lies far down, among the s bands, which pull its lower mark down to −11.5 eV, and can pull its centre too, which comes out at −4.29 eV, so neither is given as a value.", "Part of U 6d lies far down, among the s bands, which pull its lower mark down to −12.3 eV, and can pull its centre too, which comes out at −3.98 eV, so neither is given as a value.", "The highest energy at which Ba 5p holds most of the states is −12.12 eV, with no empty range between that and the next filled states.", "The remaining notes are on the crystal's structure and ground state.", "The ground state's band edges weren't searched for again with spin–orbit coupling, so its gap with that may be too wide."]}, "run_times": {"this_property": ["Our DFT code, r²SCAN+rVV10 single point with density of states, 2 runs (40 atoms, 36 k-points, 175-point k-mesh for the density of states, spin-polarised): 8.5 to 12 min each on 16 vCPUs (Intel Xeon).", "Of these, the runs added for the analysis of the shells (methods run: r²SCAN+rVV10) used 3.1 vCPU-hours.", "Of these, the runs added for the analysis of the band edges (methods run: r²SCAN+rVV10) used 2.3 vCPU-hours.", "A calculation may also rest on runs that weren't added for it."]}}